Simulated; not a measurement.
{"material": "amorphous Si₃N₄", "defect": "Br in place of N", "method": "These results are calculated by density functional theory, in the hybrid HSE06 unless a key names another functional. The film is modelled by 6 periodic cells, with no surface, which were chosen from 32 for a low energy, a wide gap and few dangling bonds. First learned NEP potentials quenched them from the melt at about 20 K/ps and a chosen density, with springs against gas molecules, and the learned PET-MAD-S 1.6 annealed those. r²SCAN then aged each by keeping whichever of over 100 local disturbances lowered it, and r²SCAN+rVV10 relaxed it to zero stress. Plain r²SCAN then relaxed its atoms once more. Each site is a random N atom of a cell. The film only relaxes about the defect, and isn't melted or annealed with it, so an impurity that was there during growth may be bonded otherwise. Our plane-wave PAW DFT code relaxed each charge at fixed volume and spin, first in r²SCAN (500 eV) from distorted starts and from the neighbouring charges' structures, and then in HSE06 (450 eV) from the best of those, at Γ. Spin–orbit coupling and zero-point motion are left out. Charged cells have Kumagai and Oba's correction, and vertical levels that of Gake et al., both in our own code, with the film's dielectric constants from perturbation theory in r²SCAN, at Γ in one to three of its cells. A carrier that is trapped away from the defect gets a point charge of its own, even in a neutral cell. Where such a neutral has one pair and no spin, the defect's point charge is shifted by the dipole of the ions' moves. With a distant carrier the correction is rough, and can be off by more than the error stated below.", "known_error": "In our tests, mostly on vacancies, H and main-group guests in oxides and nitrides, a site's thermodynamic level in HSE06 moved by 0.05 eV in VASP at the same structures (root mean square), by 0.2 in a cell four times as large, and by 0.2 with 60% more starts, which moved a mean of six sites by 0.1. Most hardly moved, and a few by 1 eV or more. Those starts moved HSE06's vertical levels by 0.4 eV, and formation energies in both HSE06 and r²SCAN by 0.2, apart from two sites in Si₃N₄. Where we compared them, HSE06's gaps of such cells lay from about 1.5 eV under measured ones (SiO₂ and AlN) to about 1 over (Nb₂O₅), so whether a level near an edge is in a real film's gap isn't settled.", "check_against_measurements": "We found no measured level of an identified defect in an amorphous nitride. In HSE06, eleven vertical levels in amorphous oxides were 0.9 eV from measured absorption, photoemission and detrapping energies (root mean square), which misses our bar of 0.6, though an absorption also has the attraction that these leave out. The error in a change was 1.2 eV, against 2.1 for predicting none. HSE06's thermodynamic levels in two silicate glasses failed against redox potentials in melts: under 80% of pairs were in order, and changes were worse than predicting none. A melt compensates each charge and these cells don't, and the errors follow the defect's charge, by about 1 eV for each unit.", "warnings": ["Some of these results are doubtful; see the notes after them."], "definitions": "A level is the Fermi level at which two relaxed charges are equal in energy, whatever barrier lies between them. A vertical level keeps the atoms of its first charge, and has no attraction between electron and hole. Each method's edges are its own highest filled and lowest empty levels of the same cell with nothing added. They can be tail states, and they and the film's own traps can lie on the miscoordinated atoms that a fast quench leaves. U is the level at which a charge gains an electron less that at which it loses one. It is given only at sites where every carrier is on or beside the defect, so its mean needn't be the difference of the mean levels. A carrier counts as spread if under about half of it lies in a sphere of 15 atoms' volume. So small a cell can't hold a shallow, hydrogen-like state. A state with no unpaired electron is spin-restricted. Each method has its own state of each charge, which is the lowest that it found before any correction, except that one with a spread carrier has to be 0.7 eV lower to count, and one with a carrier trapped elsewhere 0.5 eV. Charges that weren't tried can be lower, as the film itself can trap further carriers. A bond is any contact within 0.45 Å of the covalent radii's sum that no third atom bridges at over 80°. But two cations, or two anions, that have two N or O neighbours in common count as bonded only if they share a filled orbital near the gap. Formation energies have the Fermi level at the method's own valence edge, and exchange atoms with solid Br₂ and N₂ molecules. They leave out what the glass itself gained, where undoing the defect shows a gain.", "charges_tried": ["+2", "+1", "0", "−1"], "sites": 6, "levels": [{"charges": "+2/+1", "above_valence_edge_in_hse06_ev": {"mean": 2.15, "standard_deviation": 0.54, "sites": 6}, "below_conduction_edge_in_hse06_ev": {"mean": 2.06, "standard_deviation": 0.52, "sites": 6}, "above_valence_edge_by_site_in_hse06_ev": [2.26, 2.88, 1.56, 1.96, 1.62, 2.63], "above_valence_edge_where_all_carriers_are_on_or_beside_the_defect_in_hse06_ev": {"mean": 2.63, "sites": 1}, "above_valence_edge_in_r2scan_ev": {"mean": 1.45, "standard_deviation": 0.56, "sites": 6}, "notes_on_hse06": ["At 5 of the 6 sites a carrier lies mainly on the film's atoms beyond the defect's first neighbours at charge +1, in a trap that the film has anyway or that the defect made.", "At 1 of the 6 sites the spin changes on the atoms beside the Br, and hardly on the Br itself."]}, {"charges": "+1/0", "above_valence_edge_in_hse06_ev": {"mean": 1.82, "standard_deviation": 0.66, "sites": 6}, "below_conduction_edge_in_hse06_ev": {"mean": 2.39, "standard_deviation": 0.56, "sites": 6}, "above_valence_edge_by_site_in_hse06_ev": [1.47, 2.59, 2.5, 1.91, 1.58, 0.85], "above_valence_edge_where_all_carriers_are_on_or_beside_the_defect_in_hse06_ev": {"mean": 0.85, "sites": 1}, "above_valence_edge_in_r2scan_ev": {"mean": 1.21, "standard_deviation": 0.69, "sites": 6}, "notes_on_hse06": ["At 3 of the 6 sites a carrier lies mainly on the film's atoms beyond the defect's first neighbours at charge +1, in a trap that the film has anyway or that the defect made.", "At 2 of the 6 sites a carrier lies mainly on the film's atoms beyond the defect's first neighbours at charge +1 and 0, in a trap that the film has anyway or that the defect made.", "At 1 of the 6 sites the spin changes on the atoms beside the Br, and hardly on the Br itself."]}, {"charges": "0/−1", "above_valence_edge_in_hse06_ev": {"mean": 3.01, "standard_deviation": 0.5, "sites": 6}, "below_conduction_edge_in_hse06_ev": {"mean": 1.2, "standard_deviation": 0.35, "sites": 6}, "above_valence_edge_by_site_in_hse06_ev": [3.79, 3.39, 2.8, 2.96, 2.4, 2.71], "above_valence_edge_where_all_carriers_are_on_or_beside_the_defect_in_hse06_ev": {"mean": 3.17, "standard_deviation": 0.3, "sites": 2}, "above_valence_edge_in_r2scan_ev": {"mean": 2.35, "standard_deviation": 0.41, "sites": 6}, "notes_on_hse06": ["At 2 of the 6 sites a carrier lies mainly on the film's atoms beyond the defect's first neighbours at charge 0 and −1, in a trap that the film has anyway or that the defect made.", "At 2 of the 6 sites the spin changes on the atoms beside the Br, and hardly on the Br itself.", "At 2 of the 6 sites a carrier lies mainly on the film's atoms beyond the defect's first neighbours at charge −1, in a trap that the film has anyway or that the defect made."]}, {"charges": "+2/0", "above_valence_edge_in_hse06_ev": {"mean": 1.98, "standard_deviation": 0.4, "sites": 6}, "below_conduction_edge_in_hse06_ev": {"mean": 2.23, "standard_deviation": 0.3, "sites": 6}, "above_valence_edge_by_site_in_hse06_ev": [1.86, 2.74, 2.03, 1.93, 1.6, 1.74], "above_valence_edge_where_all_carriers_are_on_or_beside_the_defect_in_hse06_ev": {"mean": 2.0, "standard_deviation": 0.51, "sites": 4}, "above_valence_edge_in_r2scan_ev": {"mean": 1.33, "standard_deviation": 0.46, "sites": 6}, "notes_on_hse06": ["At 2 of the 6 sites a carrier lies mainly on the film's atoms beyond the defect's first neighbours at charge 0, in a trap that the film has anyway or that the defect made."]}], "vertical_levels": [{"from_charge": "+1", "to_charge": "+2", "above_valence_edge_in_hse06_ev": {"mean": 0.45, "sites": 1}, "below_conduction_edge_in_hse06_ev": {"mean": 3.47, "sites": 1}, "above_valence_edge_by_site_in_hse06_ev": [null, null, null, null, null, 0.45], "notes_on_hse06": ["At 5 of the 6 sites there is no value, as a carrier lay away from the defect, the orbital nearest the gap wasn't the defect's, the changed state wasn't found on it, or a calculation failed. Any mean leaves such sites out."]}, {"from_charge": "+1", "to_charge": "0", "above_valence_edge_in_hse06_ev": {"mean": 3.0, "sites": 1}, "below_conduction_edge_in_hse06_ev": {"mean": 0.92, "sites": 1}, "above_valence_edge_by_site_in_hse06_ev": [null, null, null, null, null, 3.0], "notes_on_hse06": ["At 5 of the 6 sites there is no value, as a carrier lay away from the defect, the orbital nearest the gap wasn't the defect's, the changed state wasn't found on it, or a calculation failed. Any mean leaves such sites out."]}, {"from_charge": "0", "to_charge": "+1", "above_valence_edge_in_hse06_ev": {"mean": 1.08, "sites": 1}, "below_conduction_edge_in_hse06_ev": {"mean": 3.4, "sites": 1}, "above_valence_edge_by_site_in_hse06_ev": [null, 1.08, null, null, null, null], "notes_on_hse06": ["At 5 of the 6 sites there is no value, as a carrier lay away from the defect, the orbital nearest the gap wasn't the defect's, the changed state wasn't found on it, or a calculation failed. Any mean leaves such sites out."]}, {"from_charge": "0", "to_charge": "−1", "above_valence_edge_in_hse06_ev": {"mean": 4.06, "standard_deviation": 0.19, "sites": 2}, "below_conduction_edge_in_hse06_ev": {"mean": -0.03, "standard_deviation": 0.03, "sites": 2}, "above_valence_edge_by_site_in_hse06_ev": [null, null, null, 4.19, null, 3.93], "notes_on_hse06": ["At 4 of the 6 sites there is no value, as a carrier lay away from the defect, the orbital nearest the gap wasn't the defect's, the changed state wasn't found on it, or a calculation failed. Any mean leaves such sites out.", "At 2 of the 6 sites it lies within the conduction band."]}, {"from_charge": "−1", "to_charge": "0", "above_valence_edge_in_hse06_ev": {"mean": 1.62, "standard_deviation": 0.11, "sites": 2}, "below_conduction_edge_in_hse06_ev": {"mean": 2.69, "standard_deviation": 0.35, "sites": 2}, "above_valence_edge_by_site_in_hse06_ev": [null, 1.54, null, 1.69, null, null], "notes_on_hse06": ["At 4 of the 6 sites there is no value, as a carrier lay away from the defect, the orbital nearest the gap wasn't the defect's, the changed state wasn't found on it, or a calculation failed. Any mean leaves such sites out."]}], "u_by_charge_in_hse06_ev": {"+1": {"mean": -1.78, "sites": 1}}, "states_in_hse06": [{"charge": "+2", "sites_where_it_is_the_lowest_of_the_charges_tried_somewhere_in_the_gap": 6, "sites_by_unpaired_electrons": {"0": 6}, "bonds_of_the_added_Br": {"Si": {"mean_number": 2.3, "mean_length_angstrom": 2.33}}, "formation_energy_in_r2scan_ev": {"mean": 2.82, "standard_deviation": 0.7, "sites": 6}}, {"charge": "+1", "sites_by_where_its_carriers_lie": {"some trapped elsewhere in the film": 5, "on or beside the defect": 1}, "sites_where_it_is_the_lowest_of_the_charges_tried_somewhere_in_the_gap": 1, "sites_by_unpaired_electrons": {"1": 6}, "sites_by_element_with_most_spin": {"Si": 6}, "the_guests_spin_and_bonds_are_of": "the 1 of these sites with no carrier elsewhere", "spin_on_the_added_Br_where_the_state_has_unpaired_electrons": {"mean": 0.04, "sites": 1}, "bonds_of_the_added_Br": {"Si": {"mean_number": 4.0, "mean_length_angstrom": 2.5}}, "formation_energy_in_r2scan_ev": {"mean": 4.27, "standard_deviation": 1.0, "sites": 6}}, {"charge": "0", "sites_by_where_its_carriers_lie": {"on or beside the defect": 4, "some trapped elsewhere in the film": 2}, "sites_where_it_is_the_lowest_of_the_charges_tried_somewhere_in_the_gap": 6, "sites_by_unpaired_electrons": {"0": 6}, "the_guests_spin_and_bonds_are_of": "the 4 of these sites with no carrier elsewhere", "bonds_of_the_added_Br": {"Si": {"mean_number": 2.8, "mean_length_angstrom": 2.41}}, "formation_energy_in_r2scan_ev": {"mean": 5.48, "standard_deviation": 0.98, "sites": 6}}, {"charge": "−1", "sites_by_where_its_carriers_lie": {"some trapped elsewhere in the film": 4, "on or beside the defect": 2}, "sites_where_it_is_the_lowest_of_the_charges_tried_somewhere_in_the_gap": 6, "sites_by_unpaired_electrons": {"1": 6}, "sites_by_element_with_most_spin": {"Si": 6}, "the_guests_spin_and_bonds_are_of": "the 2 of these sites with no carrier elsewhere", "spin_on_the_added_Br_where_the_state_has_unpaired_electrons": {"mean": 0.08, "standard_deviation": 0.03, "sites": 2}, "bonds_of_the_added_Br": {"Si": {"mean_number": 2.0, "mean_length_angstrom": 2.37}}, "formation_energy_in_r2scan_ev": {"mean": 7.84, "standard_deviation": 1.1, "sites": 6}}], "film": {"cells": 6, "atoms_in_a_cell": {"N": 64, "Si": 48}, "atoms_of_all_its_cells_by_number_of_bonds_in_r2scan": {"N": {"2": 9, "3": 355, "4": 20}, "Si": {"4": 277, "5": 11}}, "density_in_r2scan_rvv10_g_per_cm3": 3.07, "static_dielectric_constant_in_r2scan": 8.51, "electronic_dielectric_constant_in_r2scan": 4.21, "gap_in_hse06_ev": 4.21, "gap_in_r2scan_ev": 3.29, "cells_found_to_trap_one_hole_stably_with_nothing_added_in_hse06": "6 of 6", "level_of_that_hole_above_valence_edge_in_hse06_ev": {"mean": 0.37, "standard_deviation": 0.08, "sites": 6}, "cells_found_to_trap_one_electron_stably_with_nothing_added_in_hse06": "6 of 6", "level_of_that_electron_above_valence_edge_in_hse06_ev": {"mean": 3.05, "standard_deviation": 0.23, "sites": 6}}, "notes_on_the_results": {"warnings": ["In Si₃N₄, in both HSE06 and r²SCAN, a longer search lowered a few sites of defects in place of N by 2 eV or more, as the network rebonded about them, so these formation energies are the least settled."]}, "run_times": ["a batch of r²SCAN relaxations in our DFT code, 132 runs (112 atoms): 10 to 765 s each on 16 vCPUs (AMD EPYC, Intel Xeon).", "a batch of HSE06 relaxations in our DFT code, 41 runs (2 to 112 atoms): 13 to 368 s each on 16 vCPUs (AMD EPYC).", "a batch of HSE06 single points in our DFT code, 3 runs (112 atoms): 64 to 102 s each on 16 vCPUs (AMD EPYC)."]}